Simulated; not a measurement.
{"material": "amorphous Ge₀.₉Zn₀.₁O₁.₉ on GaN", "family": "amorphous insulators on GaN and silicon carbide", "design": {"channel": "GaN", "host": "Ge", "guest": "Zn", "share": 0.1, "nitrogen": 0}, "what": "one cell of amorphous Ge₀.₉Zn₀.₁O₁.₉", "formula": "Zn4Ge36O76", "method": "Quenched from the melt with the learned potential PET-MAD, which also gave the vibrations, and relaxed with its cell in r²SCAN (our DFT code). The gap with vibrations is from one snapshot, so its difference from the gap at rest is noisy. A gap is at Γ. It passes over one filled level for every 20 anions, and up to as many empty ones that are spread over fewer than ten atoms. The optical permittivity is from r²SCAN in VASP.", "check_against_measurements": {"summary": "Barriers for holes were compared with 18 photoemission values from three groups, mostly of simple oxides on GaN. A change of insulator within one group's values was 0.63 eV off, against 1.03 eV for predicting no change, but among the metal oxides alone it was hardly better than predicting no change. Barriers for electrons failed the same check (1.6 eV off, no better than no change), and oxynitrides, the interface's own dipole and the other properties are unchecked.", "properties": {"barrier for holes": {"bar": "missed, with an error in a change of 0.63 eV, where 0.5 was allowed and predicting no change gives 1.03", "least_change_taken_as_resolved": "0.65 eV"}}, "failed": {"barrier for electrons": "an error in a change of 1.63 eV, against a bar of 0.50 and 1.60 for predicting no change"}}, "known_limit": "Against 12 measured cases on GaN and SiC, ten of this method's conduction edges were within about 0.8 eV, as often high as low. MgO's was about 3 eV too low, and that of an oxide of Al and Ti 1.5 eV too high. So a change in the barrier for electrons between insulators was no better than predicting none.", "caveats": ["By our own rule, a cell is partly crystallised if its cations' strongest Bragg peak is over half a perfect crystal's. Glassy ones have 0.15 to 0.4 of it, and some lie between.", "The hybrid's gaps of these glasses can miss those of real films by about 2 eV either way. Silica's is 9.9 eV against a measured 8.9 (Afanas'ev and Stesmans, 2000), and MgO's barriers on GaN are 2.3 eV for holes and 0.1 for electrons, against a measured 1.2 and 2.8 (Supardan and colleagues, 2019)."], "quench_ps": 14.7, "partly_crystallised": false, "density_g_cm3": 3.796, "optical_permittivity_zz": 2.671, "gap_ev": {"r2scan": 2.984, "hse06": 4.232, "dielectric_dependent_pbe0": 6.277, "dielectric_dependent_pbe0_with_vibrations": 5.851}, "cations": {"Ge": {"anions_around": 4.083, "median_bond_angstrom": 1.754}, "Zn": {"anions_around": 4.0, "median_bond_angstrom": 1.99}}, "largest_force_left_ev_angstrom": 0.051, "structure_from_learned_potential": {"lattice_angstrom": [[12.14, 0.0, 0.0], [0.0, 12.14, 0.0], [0.0, 0.0, 12.14]], "sites_fractional": [["O", 0.8575, 0.5556, 0.0798], ["Zn", 0.5494, 0.3571, 0.4144], ["O", 0.3122, 0.1081, 0.5455], ["Ge", 0.1379, 0.3535, 0.9545], ["Ge", 0.0635, 0.8686, 0.8769], ["O", 0.0067, 0.5643, 0.4048], ["O", 0.6746, 0.9402, 0.3991], ["Ge", 0.3158, 0.4943, 0.0804], ["Ge", 0.1688, 0.6622, 0.9537], ["O", 0.3979, 0.4732, 0.7187], ["O", 0.1449, 0.634, 0.8118], ["O", 0.5152, 0.0759, 0.479], ["O", 0.5854, 0.5201, 0.4554], ["O", 0.4787, 0.6769, 0.6727], ["Ge", 0.7491, 0.2822, 0.0067], ["O", 0.6634, 0.5083, 0.0765], ["O", 0.5089, 0.8615, 0.2834], ["Ge", 0.8329, 0.1437, 0.8069], ["O", 0.7515, 0.644, 0.8968], ["O", 0.3219, 0.9536, 0.3891], ["O", 0.7435, 0.1405, 0.4889], ["Zn", 0.1605, 0.1082, 0.606], ["O", 0.0093, 0.4312, 0.1973], ["Ge", 0.3172, 0.3618, 0.7641], ["O", 0.1068, 0.3515, 0.4426], ["O", 0.8582, 0.2875, 0.1006], ["Ge", 0.997, 0.259, 0.447], ["Ge", 0.8951, 0.3469, 0.2249], ["O", 0.1238, 0.2115, 0.9606], ["Ge", 0.7574, 0.5489, 0.1905], ["O", 0.0768, 0.6213, 0.057], ["Ge", 0.6853, 0.5213, 0.9338], ["Ge", 0.8781, 0.6271, 0.4151], ["O", 0.6261, 0.2511, 0.0699], ["O", 0.7417, 0.3886, 0.9075], ["Ge", 0.5124, 0.5555, 0.7439], ["O", 0.9055, 0.3017, 0.5495], ["O", 0.5588, 0.3247, 0.2618], ["O", 0.9319, 0.2452, 0.3202], ["O", 0.5517, 0.5457, 0.8812], ["Ge", 0.3633, 0.8694, 0.2793], ["O", 0.7919, 0.7805, 0.7111], ["Ge", 0.7884, 0.9209, 0.6881], ["O", 0.6654, 0.9612, 0.6268], ["Ge", 0.0539, 0.597, 0.7064], ["O", 0.1082, 0.8895, 0.7414], ["Ge", 0.992, 0.5072, 0.0742], ["Ge", 0.5791, 0.6445, 0.3712], ["O", 0.1011, 0.9205, 0.5188], ["O", 0.2336, 0.5584, 0.4313], ["O", 0.3555, 0.835, 0.7936], ["O", 0.5932, 0.1588, 0.8652], ["Ge", 0.3129, 0.6238, 0.3298], ["Ge", 0.4811, 0.1761, 0.7838], ["O", 0.3806, 0.0132, 0.9526], ["O", 0.3347, 0.5332, 0.2214], ["O", 0.255, 0.7563, 0.5995], ["O", 0.0404, 0.1226, 0.4909], ["O", 0.7924, 0.159, 0.9432], ["Ge", 0.0863, 0.1213, 0.8541], ["O", 0.2725, 0.3026, 0.6387], ["O", 0.6297, 0.0949, 0.2623], ["O", 0.7821, 0.4256, 0.2694], ["O", 0.4286, 0.0473, 0.7404], ["O", 0.7552, 0.2183, 0.7113], ["O", 0.9431, 0.7877, 0.8862], ["O", 0.0338, 0.7093, 0.6148], ["O", 0.1637, 0.8058, 0.9581], ["O", 0.817, 0.5499, 0.5227], ["Ge", 0.1115, 0.4947, 0.4739], ["Ge", 0.7829, 0.8428, 0.365], ["Ge", 0.7738, 0.2508, 0.5742], ["O", 0.4343, 0.4277, 0.0517], ["O", 0.296, 0.6098, 0.9925], ["O", 0.5697, 0.9693, 0.0929], ["O", 0.8912, 0.9627, 0.3745], ["O", 0.4979, 0.2379, 0.651], ["O", 0.6433, 0.5206, 0.6864], ["Ge", 0.4291, 0.0167, 0.086], ["Ge", 0.8537, 0.6992, 0.8148], ["Ge", 0.6494, 0.033, 0.5036], ["Zn", 0.5358, 0.4509, 0.1627], ["O", 0.6816, 0.3533, 0.5295], ["O", 0.6128, 0.5829, 0.2449], ["O", 0.3329, 0.9363, 0.1566], ["O", 0.0413, 0.0019, 0.9239], ["O", 0.386, 0.2669, 0.8466], ["O", 0.4336, 0.1485, 0.1463], ["O", 0.4088, 0.306, 0.4437], ["O", 0.9217, 0.5824, 0.762], ["O", 0.5727, 0.898, 0.8661], ["O", 0.7957, 0.0008, 0.8096], ["O", 0.7389, 0.8636, 0.2248], ["Ge", 0.4411, 0.9424, 0.8402], ["Ge", 0.3971, 0.9959, 0.5026], ["Ge", 0.9716, 0.9832, 0.4881], ["Ge", 0.3816, 0.2422, 0.5637], ["O", 0.1845, 0.1113, 0.7546], ["O", 0.9001, 0.977, 0.6142], ["O", 0.9691, 0.1749, 0.7834], ["O", 0.1006, 0.4929, 0.6193], ["O", 0.2022, 0.4047, 0.0728], ["O", 0.2009, 0.4053, 0.8351], ["O", 0.8851, 0.7691, 0.4431], ["Ge", 0.6194, 0.9489, 0.2348], ["Ge", 0.3826, 0.7827, 0.6629], ["O", 0.0098, 0.4215, 0.958], ["O", 0.4385, 0.6654, 0.391], ["Ge", 0.1264, 0.8179, 0.6194], ["Zn", 0.6496, 0.0222, 0.9159], ["Ge", 0.5621, 0.2007, 0.1888], ["Ge", 0.6886, 0.4985, 0.5539], ["O", 0.2742, 0.7549, 0.2815], ["O", 0.4428, 0.8824, 0.5768], ["O", 0.8284, 0.6423, 0.28], ["O", 0.6793, 0.7308, 0.4208]]}, "structure_after_r2scan": {"lattice_angstrom": [[12.123, -0.295, -0.189], [-0.295, 12.008, 0.367], [-0.189, 0.367, 12.317]], "sites_fractional": [["O", 0.8664, 0.5524, 0.0744], ["Zn", 0.5583, 0.3494, 0.4084], ["O", 0.3128, 0.1116, 0.546], ["Ge", 0.1329, 0.3498, 0.9543], ["Ge", 0.0711, 0.8675, 0.8664], ["O", 0.0141, 0.5785, 0.4064], ["O", 0.6684, 0.938, 0.408], ["Ge", 0.3109, 0.4973, 0.0863], ["Ge", 0.1758, 0.6622, 0.9478], ["O", 0.3895, 0.4682, 0.7116], ["O", 0.1471, 0.6262, 0.8121], ["O", 0.5191, 0.0849, 0.4838], ["O", 0.5944, 0.5143, 0.4398], ["O", 0.4766, 0.6779, 0.6731], ["Ge", 0.7509, 0.2712, 0.0097], ["O", 0.6679, 0.5068, 0.0693], ["O", 0.504, 0.8643, 0.2829], ["Ge", 0.8278, 0.1367, 0.8152], ["O", 0.7533, 0.6371, 0.8866], ["O", 0.3281, 0.9693, 0.3814], ["O", 0.7462, 0.1446, 0.4922], ["Zn", 0.1693, 0.1382, 0.6192], ["O", 0.0113, 0.4235, 0.1962], ["Ge", 0.308, 0.3519, 0.7615], ["O", 0.1048, 0.3613, 0.4485], ["O", 0.8575, 0.2698, 0.1085], ["Ge", 0.9941, 0.2647, 0.4557], ["Ge", 0.8929, 0.339, 0.2256], ["O", 0.1164, 0.2057, 0.9721], ["Ge", 0.7668, 0.5469, 0.181], ["O", 0.0873, 0.6172, 0.0528], ["Ge", 0.6874, 0.5109, 0.9287], ["Ge", 0.883, 0.6333, 0.406], ["O", 0.6247, 0.2525, 0.0692], ["O", 0.7492, 0.3829, 0.9108], ["Ge", 0.511, 0.5479, 0.734], ["O", 0.9088, 0.3042, 0.5571], ["O", 0.5537, 0.3224, 0.2588], ["O", 0.925, 0.2434, 0.3329], ["O", 0.554, 0.5218, 0.869], ["Ge", 0.3595, 0.8765, 0.2836], ["O", 0.7931, 0.7772, 0.7046], ["Ge", 0.7914, 0.9214, 0.6929], ["O", 0.6674, 0.9606, 0.6309], ["Ge", 0.0518, 0.5929, 0.7082], ["O", 0.1194, 0.8983, 0.7346], ["Ge", 0.9978, 0.5012, 0.0704], ["Ge", 0.5871, 0.6405, 0.3533], ["O", 0.0982, 0.9206, 0.5129], ["O", 0.2422, 0.5583, 0.4408], ["O", 0.3588, 0.8241, 0.7948], ["O", 0.5886, 0.1588, 0.8712], ["Ge", 0.3111, 0.6222, 0.3294], ["Ge", 0.4779, 0.1754, 0.786], ["O", 0.377, 0.0037, 0.9483], ["O", 0.3038, 0.5372, 0.2215], ["O", 0.2491, 0.7549, 0.6042], ["O", 0.0449, 0.1322, 0.5047], ["O", 0.7844, 0.1459, 0.9498], ["Ge", 0.0813, 0.1238, 0.862], ["O", 0.2678, 0.2952, 0.6334], ["O", 0.6213, 0.0998, 0.2666], ["O", 0.7818, 0.4172, 0.2596], ["O", 0.4266, 0.045, 0.7413], ["O", 0.7514, 0.2111, 0.7149], ["O", 0.9552, 0.7738, 0.873], ["O", 0.0264, 0.7133, 0.6231], ["O", 0.1748, 0.807, 0.9471], ["O", 0.8221, 0.5523, 0.5166], ["Ge", 0.1129, 0.5033, 0.4801], ["Ge", 0.7837, 0.8568, 0.3693], ["Ge", 0.7754, 0.25, 0.5802], ["O", 0.4263, 0.4293, 0.0667], ["O", 0.303, 0.6123, 0.9896], ["O", 0.5663, 0.98, 0.0945], ["O", 0.8834, 0.9812, 0.3899], ["O", 0.4963, 0.2473, 0.6559], ["O", 0.6382, 0.525, 0.6714], ["Ge", 0.4226, 0.0176, 0.0807], ["Ge", 0.8581, 0.6896, 0.8041], ["Ge", 0.6499, 0.0323, 0.5051], ["Zn", 0.542, 0.4575, 0.1604], ["O", 0.6838, 0.3522, 0.5333], ["O", 0.622, 0.5856, 0.2307], ["O", 0.3264, 0.9347, 0.1549], ["O", 0.0389, 0.9919, 0.9189], ["O", 0.3821, 0.2591, 0.8447], ["O", 0.4273, 0.1492, 0.1361], ["O", 0.4112, 0.3201, 0.4451], ["O", 0.9186, 0.5705, 0.7596], ["O", 0.5722, 0.8984, 0.8785], ["O", 0.8001, 0.9911, 0.8147], ["O", 0.7383, 0.8853, 0.2307], ["Ge", 0.441, 0.9363, 0.8433], ["Ge", 0.3949, 0.0048, 0.5016], ["Ge", 0.9742, 0.9917, 0.4984], ["Ge", 0.3836, 0.2494, 0.5633], ["O", 0.1808, 0.1273, 0.7681], ["O", 0.9073, 0.9807, 0.6238], ["O", 0.9629, 0.1835, 0.798], ["O", 0.1009, 0.4969, 0.623], ["O", 0.1976, 0.4028, 0.0692], ["O", 0.1936, 0.3914, 0.8291], ["O", 0.8926, 0.7761, 0.4283], ["Ge", 0.615, 0.9564, 0.2377], ["Ge", 0.3802, 0.7808, 0.6652], ["O", 0.0076, 0.4185, 0.9567], ["O", 0.4476, 0.6558, 0.3706], ["Ge", 0.126, 0.8218, 0.6197], ["Zn", 0.642, 0.0239, 0.9411], ["Ge", 0.555, 0.2039, 0.1856], ["Ge", 0.6909, 0.4998, 0.5474], ["O", 0.2699, 0.7586, 0.2988], ["O", 0.4372, 0.8862, 0.5759], ["O", 0.8377, 0.639, 0.2697], ["O", 0.6876, 0.7277, 0.4072]]}, "run_times": ["r²SCAN and HSE06 on the channel's crystal in our DFT code (4 atoms): 11 s on 16 vCPUs (Intel Xeon).", "melt, quench and vibrations of the glass with PET-MAD, 6 runs (116 atoms): 1,964 to 2,611 s each on 4 vCPUs (AMD EPYC).", "r²SCAN relaxation of the glass in our DFT code, 6 runs (116 atoms): 251 to 923 s each on 16 vCPUs (Intel Xeon).", "levels of the glass in our DFT code, once with HSE06 and twice with dielectric-dependent PBE0, 6 runs (116 atoms): 713 to 1,367 s each on 16 vCPUs (Intel Xeon).", "melt and quench of the insulator on the channel with PET-MAD, 10 runs (296 atoms): 605 to 1,710 s each on 16 vCPUs (AMD EPYC, Intel Xeon).", "r²SCAN relaxation of the stack in our DFT code, 10 runs (386 atoms): 270 to 1,514 s each on 16 vCPUs (Intel Xeon)."]}